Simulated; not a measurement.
{"title": "Infrared bands before and after a step. Si₂H₆(g) → SiH₃* + SiH₃*, at two neighbouring top atoms (bare Si and bare Si) on otherwise H-covered Si(111)", "sort": "dissociative adsorption", "process": "epitaxy on Si from the vapour, or its doping, pretreatment or contamination", "equation": "Si₂H₆(g) → SiH₃* + SiH₃*", "surface": "H-covered Si(111): unreconstructed. Each dangling bond bears H, except at the reacting site. The site is two neighbouring top atoms (Si and Si), which are bare. What it costs to uncover a site isn't counted. In the equation, * marks a group on the surface.", "molecules": ["disilane"], "series": [{"series": "dissociative adsorption, as the face changes (reaction: Si₂H₆(g) → SiH₃* + SiH₃*; crystal: Si; cover of the other sites: H)", "what_changes": "the face", "here": "(111), at two neighbouring top atoms (bare Si and bare Si)"}, {"series": "dissociative adsorption, as the reaction changes (crystal: Si; face: (111); cover of the other sites: H; at two neighbouring top atoms (bare Si and bare Si))", "what_changes": "the reaction", "here": "Si₂H₆(g) → SiH₃* + SiH₃*"}], "method": {"structures": "The slab has 8 atomic layers, and was built at the bulk's r²SCAN+rVV10 lattice constants. Its lowest two layers are held, as is the underside's ending of H. The top's reconstruction and cover were chosen, and weren't tested against others. A learned potential (or in a few steps a rule) proposed the step's product, and r²SCAN+rVV10 in our DFT code relaxed it and the surface before the step. Lower forms may exist. The periodic cell is 11.53 by 11.53 Å at 120°, with about 10 Å of vacuum along z. For this record each method relaxed all but the 27 held atoms again, in that same cell, by our quasi-Newton optimiser on VASP's forces, to 0.015 eV/Å unless a doubt says otherwise.", "dft": "Plane-wave PAW DFT in VASP 6.6.1, with a cutoff of 520 eV, a 2×2 mesh of k-points shifted from Γ by 0.5 and 0.5 of a step, Gaussian smearing of 0.02 eV, a dipole correction, and no spin unless a note says so. A value is r²SCAN+rVV10's unless it names another method.", "vibrations": "Each method's force constants are from central differences of its forces, at ±0.03 Å, or ±0.015 Å for an H on C, N, O, F or another H. Only the atoms whose positions are listed move: the added and the reacting groups, some other groups whose bond to H the step stretches, shortens or turns, and some of the atoms that hold them. The others are held in place, and atoms that a translation of the slab relates share their constants.", "bands": "A band gathers nearby modes with one assignment, and gives their summed intensity and their mean wavenumber, weighted by the intensities of r²SCAN+rVV10's modes. Another method's modes, and those with every moving H replaced by D, are matched by overlap, and left out where that is poor. Modes under 300 cm⁻¹ aren't given, nor the slab's own, nor most that are dark because like groups move out of phase. A band's coupling is the kinetic energy that the held neighbours would have as free masses, as a share of its own. It's stated from 4%, where the band is less sure, and the band is left out from 8%, or from 30% for a ligand's own motion. Some that are given still lie among the slab's own phonons, and would mix with them.", "assignments": "Our code makes the assignments, by each bond's share of the potential energy and the bends' kinetic energies. Shares are rough for bends, and for bonds in a ring or a bridge, so a name with a share under half is unsure too. “On” lists a group's bonded neighbours, and a dash says nothing of a bond's order. Symmetric and antisymmetric compare a bridge's bonds to like atoms, and otherwise the like bonds of the atom that is named first. A force constant is the Cartesian one between the bond's two atoms, along the bond, and not a valence one.", "intensities": "An intensity is the usual double-harmonic one, per mole of cells, for only the named directions of the field. The normal one is from the slope of the whole cell's dipole, so it includes the slab's screening, and is that for a field in the vacuum. That slope is found from the forces in fields of ±0.1 V/Å. The in-plane one sums both directions, from PBEsol's Born charges by perturbation theory, with no dipole correction. These are rough on so few k-points, and what their sum misses zero by is taken off the slab's own heavy atoms. ", "anharmonicity": "“With anharmonicity” is an estimate for stretches of H, which takes each bond as a Morse oscillator whose exponent is from DFT's forces at ±0.06 Å, with one exponent for all of a carbon's H. It's rough for hydrogen-bonded groups."}, "known_errors": ["Against 31 measured bands of groups on semiconductors, r²SCAN+rVV10's wavenumbers (with anharmonicity for stretches of H, and otherwise harmonic) are a median 0.6% off, or 12 cm⁻¹, with 12 too high. 30 are within 6%, and the worst is 7% off. Of 23 differences of 20 cm⁻¹ or more between like bands, 23 have the right sign, and their median error is 30%. That passed our marks, which were a median of 2.5%, nine in ten within 6%, four signs in five, and differences to 50%.", "Intensities weren't checked on surfaces. In 21 measured bands of 8 small gases, r²SCAN+rVV10's are a median 18% off, and lie between 0.7 and 1.6 times the measured ones, which are themselves unsure by 10 to 20%.", "On 10 structures, letting one more shell of atoms move moved the bands above 1200 cm⁻¹ by a median of under 0.1% (at most 0.9%), and moved or split the lower ones by a median 0.7% (at most 7.4%). The former's intensities of over 10 km/mol changed by a median of under 1% (at most 87%).", "On 10 structures, a cutoff of 800 eV with finer grids (or on a metal a finer k-mesh and semicore shells) moved the bands above 1200 cm⁻¹ by a median 0.4% (at most 0.9%), and moved or split the lower ones by a median 0.2% (at most 2.1%). The former's intensities of over 10 km/mol changed by a median 3% (at most 25%).", "Wavenumbers are unscaled, and are for this one structure at rest, with its periodic images moving in phase. Overtones, Fermi resonances, line widths, temperature, other conformers and sites, and coupling to groups that are held are all left out."], "after_the_step": {"moving_atoms": "Si₄H₆", "modes_given": "18 of 30", "bands": [{"assignment": "antisymmetric Si–H stretch of SiH₃ on Si", "at": "Si89 Si90", "modes": 4, "harmonic_per_cm": {"r²SCAN+rVV10": 2212, "rev-vdW-DF2": 2143, "PBEsol": 2144}, "range_per_cm": [2209, 2217], "with_anharmonicity_per_cm": 2135, "harmonic_with_D_per_cm": 1598, "normal_intensity_km_per_mol": {"r²SCAN+rVV10": 1.3, "rev-vdW-DF2": 1.3, "PBEsol": 0.6}, "bond_Å": {"r²SCAN+rVV10": 1.485, "rev-vdW-DF2": 1.497, "PBEsol": 1.5}, "force_constant_eV_per_Å2": 16.6}, {"assignment": "symmetric Si–H stretch of SiH₃ on Si", "at": "Si89 Si90", "modes": 2, "harmonic_per_cm": {"r²SCAN+rVV10": 2200, "rev-vdW-DF2": 2127, "PBEsol": 2128}, "with_anharmonicity_per_cm": 2123, "harmonic_with_D_per_cm": 1565, "bond_Å": {"r²SCAN+rVV10": 1.485, "rev-vdW-DF2": 1.497, "PBEsol": 1.5}, "force_constant_eV_per_Å2": 16.6}, {"assignment": "antisymmetric deformation of SiH₃ on Si", "at": "Si89 Si90", "modes": 4, "harmonic_per_cm": {"r²SCAN+rVV10": 933, "rev-vdW-DF2": 902, "PBEsol": 880}, "range_per_cm": [928, 942], "harmonic_with_D_per_cm": 669, "normal_intensity_km_per_mol": {"r²SCAN+rVV10": 0.3, "rev-vdW-DF2": 0.2, "PBEsol": 0.3}}, {"assignment": "umbrella of SiH₃ on Si", "at": "Si89 Si90", "modes": 2, "harmonic_per_cm": {"r²SCAN+rVV10": 870, "rev-vdW-DF2": 842, "PBEsol": 814}, "range_per_cm": [848, 870], "harmonic_with_D_per_cm": 645, "in_plane_intensity_km_per_mol": {"PBEsol": 0.1}}, {"assignment": "rock of SiH₃ on Si", "at": "Si89 Si90", "mixed_with": "motion of the slab's own bonds (14%)", "modes": 4, "harmonic_per_cm": {"r²SCAN+rVV10": 519, "rev-vdW-DF2": 503, "PBEsol": 488}, "range_per_cm": [512, 524], "harmonic_with_D_per_cm": 419, "normal_intensity_km_per_mol": {"r²SCAN+rVV10": 0.0, "rev-vdW-DF2": 0.0, "PBEsol": 0.0}}, {"assignment": "Si–Si stretch of SiH₃ on Si", "at": "Si89 Si90", "mixed_with": "motion of the slab's own bonds (19%)", "modes": 2, "harmonic_per_cm": {"r²SCAN+rVV10": 455, "rev-vdW-DF2": 441, "PBEsol": 445}, "harmonic_with_D_per_cm": 445, "normal_intensity_km_per_mol": {"r²SCAN+rVV10": 0.0, "rev-vdW-DF2": 0.1, "PBEsol": 0.2}, "in_plane_intensity_km_per_mol": {"PBEsol": 0.0}, "bond_Å": {"r²SCAN+rVV10": 2.346, "rev-vdW-DF2": 2.357, "PBEsol": 2.347}, "force_constant_eV_per_Å2": 8.7}], "agreement": "rev-vdW-DF2's wavenumbers lie a mean 3.2% below r²SCAN+rVV10's, and it agrees on the order of 2 of 2 pairs of bands 20 to 200 cm⁻¹ apart. PBEsol's wavenumbers lie a mean 4.4% below r²SCAN+rVV10's, and it agrees on the order of 2 of 2 pairs of bands 20 to 200 cm⁻¹ apart.", "positions_Å": "Si1 0.00 2.21 16.43; Si5 1.93 5.55 16.42; Si89 -0.05 2.11 18.78; Si90 1.98 5.68 18.76; H91 0.70 5.23 19.35; H92 2.22 7.09 19.16; H93 3.08 4.83 19.30; H94 1.30 2.34 19.34; H95 -0.98 3.13 19.33; H96 -0.52 0.76 19.20"}, "difference_spectrum": {"about": "r²SCAN+rVV10's harmonic spectrum of the moving groups alone, after the step less before, for a field along the normal, with Gaussian lines 20 cm⁻¹ wide at half height. These are its largest peaks above 1010 cm⁻¹ that come from the bands given, each as the km/mol of one line of the same height. A band that only shifts makes a loss beside a gain, though one of the two can be too low or too weak to be listed. Gases aren't included. Nor are any groups that were held, whose intensities can change by as much or more, as an adsorbate screens or turns them.", "peaks": [{"per_cm": 2200, "mostly": "symmetric Si–H stretch of SiH₃ on Si"}]}, "notes": ["No bands were calculated before the step, where the reacting site has only bare atoms."], "run_times": ["r²SCAN+rVV10 relaxation in VASP, after a rough warm-up in PBEsol (96 atoms): 550 s on 32 vCPUs (AMD EPYC).", "r²SCAN+rVV10 force constants and dipole derivatives by finite differences in VASP, after a rough warm-up in PBEsol, 3 runs (96 atoms): 3,011 to 4,753 s each on 32 vCPUs (AMD EPYC).", "r²SCAN+rVV10 forces in two fields along the normal in VASP, after a rough warm-up in PBEsol (96 atoms): 865 s on 32 vCPUs (AMD EPYC).", "rev-vdW-DF2 relaxation in VASP, after a rough warm-up in PBEsol (96 atoms): 819 s on 16 vCPUs (AMD EPYC).", "rev-vdW-DF2 force constants and dipole derivatives by finite differences in VASP, after a rough warm-up in PBEsol, 2 runs (96 atoms): 4,288 to 6,603 s each on 16 vCPUs (AMD EPYC, Intel Xeon).", "rev-vdW-DF2 forces in two fields along the normal in VASP, after a rough warm-up in PBEsol (96 atoms): 1,606 s on 16 vCPUs (Intel Xeon).", "PBEsol relaxation in VASP, after a rough warm-up in PBEsol (96 atoms): 332 s on 16 vCPUs (AMD EPYC).", "PBEsol force constants and dipole derivatives by finite differences in VASP, after a rough warm-up in PBEsol, 2 runs (96 atoms): 2,596 to 3,592 s each on 16 vCPUs (AMD EPYC).", "PBEsol Born charges by perturbation theory in VASP, after a rough warm-up in PBEsol (96 atoms): 2,530 s on 16 vCPUs (AMD EPYC).", "PBEsol forces in two fields along the normal in VASP, after a rough warm-up in PBEsol (96 atoms): 636 s on 16 vCPUs (AMD EPYC)."]}